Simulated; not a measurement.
{"formula": "SrPtWO6", "space_group": "P312", "property": "dielectric response", "method": {"name": "r²SCAN perturbation theory, at 0 K", "program": "dft", "known_error": "In our tests against measurements, in r²SCAN, electronic permittivities under 5, in transition metals' compounds, were typically 10% off (4 crystals), and static ones under 20 were 4% off (85, mostly measured at room temperature)."}, "notes": ["The indices and the reflectance, at normal incidence, hold well below the gap and above the vibrations, and the polarisability is by Clausius and Mossotti's relation. A single permittivity is a mean over directions, and the single index and the reflectance follow from the mean electronic permittivity. The principal indices are listed lowest first, and the birefringence is their spread.", "Tensors have x along a and y in the plane of a and b, and a Born tensor is that of the atom at its site's listed position, with a row for each direction of the field.", "The listed frequencies are harmonic, at Γ and transverse, with each degenerate set given once. Stability away from Γ wasn't calculated.", "The static permittivity is for a cell that keeps its shape, so it leaves out any part from a piezoelectric strain.", "The values leave out spin–orbit coupling.", "The remaining notes are on the crystal's structure and ground state.", "In our tests on compounds of Rh, Ir, Pd, Pt or Au with oxygen or a halogen, the gap in r²SCAN was typically 30 to 50% narrower than HSE06's, which may itself be too wide.", "With spin–orbit coupling a gap in r²SCAN is usually too narrow, so it needn't be nearer the real one than the gap without."], "caution": "Some of these results are doubtful; see the notes after them.", "values": {"static_permittivity": 13.7, "electronic_permittivity": 4.79, "ionic_permittivity": 8.89, "refractive_index": 2.19, "principal_refractive_indices": [1.794, 2.362, 2.362], "birefringence": 0.568, "reflectance_below_the_gap": 0.139, "electronic_polarisability_Å3_per_formula_unit": 17.0, "static_permittivity_tensor": [[14.5, 0, 0], [0, 14.5, 0], [0, 0, 12.0]], "electronic_permittivity_tensor": [[5.58, 0, 0], [0, 5.58, 0], [0, 0, 3.22]], "born_charges_e": [{"site": "Sr", "mean": 2.88, "tensor": [[2.58, 0, 0], [0, 2.58, 0], [0, 0, 3.46]]}, {"site": "Pt", "mean": 3.14, "tensor": [[4.09, 0, 0], [0, 4.09, 0], [0, 0, 1.24]]}, {"site": "W", "mean": 6.61, "tensor": [[7.98, 0, 0], [0, 7.98, 0], [0, 0, 3.85]]}, {"site": "O", "mean": -2.1, "tensor": [[-1.39, 0.39, -0.67], [-0.48, -3.5, -0.69], [-0.59, -0.26, -1.43]]}], "infrared_active_frequencies_cm-1": [95, 122, 153, 176, 231, 241, 311, 487, 509, 539, 550, 597, 602], "permittivity_that_each_adds": [2.3, 1.58, 0.19, 0.62, 0.02, 0.25, 0.45, 2.63, 0.12, 0.31, 0.03, 0.4, 0.0], "other_optical_frequencies_cm-1": [327, 602, 765], "highest_polar_longitudinal_frequency_cm-1": 705}, "structure": {"cell": {"a": 5.254, "c": 5.322}, "sites": [["Sr", "1a", 0, 0, 0], ["Pt", "1d", "1/3", "2/3", 0.5], ["W", "1f", "2/3", "1/3", 0.5], ["O", "6l", 0.3813, 0.0127, 0.2984]], "relaxed_in": "r²SCAN", "starting_structure": "a calculated one from the Alexandria database"}, "ground_state": {"method": "r²SCAN", "program": "dft", "energy_above_hull_meV_per_atom": 115, "magnetic_order": "none"}, "notes_on_the_results": {"notes": ["The k-mesh may be coarse for the vibrations. It wasn't refined further, since a small error in their forces would change the static permittivity by under 4%.", "Of the 8.89 that the ions add to the mean permittivity, 2.63 comes from the vibration at 487 cm⁻¹ (kinetic energy 88% O and 10% Pt), 2.30 from that at 95 cm⁻¹ (32% Pt, 29% Sr, 21% O and 18% W) and 1.58 from that at 122 cm⁻¹ (84% Sr). The polar vibrations' mean frequency, weighted by what each adds and taken over inverse squares, is 147 cm⁻¹.", "The lowest optical vibration's kinetic energy is 32% Pt, 29% Sr, 21% O and 18% W, and the highest one's 100% O."]}, "run_times": {"this_property": ["r²SCAN DFPT Γ-point phonons, permittivity and Born charges with their ground state (9 atoms, 5×5×5 k-mesh, further k-points of its own for the field's response): 25 s on 16 vCPUs (Intel Xeon)."]}}